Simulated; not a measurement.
{"what": "One Br atom of 25 eV hits Si(100)-(2×1), with one Cl on each dimer atom, along the normal, as an ion from a plasma would", "aimed_at": "point 1 of an evenly scattered sequence", "series": "Other records change one of the energy, the projectile, the angle, the aim and the surface.", "method": "Born–Oppenheimer dynamics on r²SCAN forces from plane-wave PAW DFT in VASP, at a cutoff of 400 eV, with the PAW files Si_GW, H_GW, Cl_h and Br_GW, the Γ point, Gaussian smearing of 0.08 eV and no dipole correction. Our script moved the atoms by velocity Verlet, with a varying time step. The slab was relaxed in r²SCAN, to forces of 0.03 eV/Å, and starts at rest, with no thermal or zero-point motion. The Br arrives as a neutral atom with 25 eV far from the surface, and stands for an ion that has been neutralised on its way in. It starts spin-polarised, and the total spin is free to change. The atoms at the slab's back are on weak springs, with friction and a mass of at least 16 daltons, so that they take up the shock as a deep solid would. Atoms over 6.1 Å to the side of the first contact have a weaker friction, which takes up what would have spread sideways, unless the projectile has touched them or they're off their sites. Spin-polarised states are tried as atoms come loose. They're also tried every 70 steps while a bond is broken. From 30 fs on, up to 32 more trials come every four steps while a recoil of B, C, N, O, S, Se, Mo or W that has been torn from its bonds has no moment, or has come back with a high spin (when a lower one is tried), and up to 20 of them every ten steps while a bond is broken and there's no spin. A torn recoil counts as loose. If a trial's state is lower, and the atom or group that gains the moment is loose, that gets the difference back as motion, having been pulled back by too high a state. Otherwise the difference is lost. Whatever comes clear of the slab is taken out of the cell, and its energy is corrected for the rest of its way by calculating it and the slab apart. The run ends 60 fs after the last atom had 1 eV or was on its way out, or at a limit of time or steps. It goes on for up to 510 fs after the hardest collision while a halogen, or a projectile heavier than He, is driven in and most of the energy is potential, since it may then rebound. This one first stopped at 404 fs, and was continued in case a displaced atom had been slow only at its turning point. If a bond has changed, an atom other than H is over 2 Å from its place, or the slab has gained or lost an atom, it's then relaxed with its back held, which is a sudden quench.", "surface": "The slab was cut from the bulk crystal, with 7 atomic layers and an H-capped back. The lowest 2 layers and their H are held. For this impact it was repeated sideways, to 2 times the area and thickened by 2.7 Å of its crystal. The cell is Si₁₄₄Cl₁₆H₃₂, over 236 Å², and 13.6 Å thick. Here only 64 atoms count as its back, and the rest are free.", "known_errors": "This is one trajectory, and no yield or mean. The first collision changes smoothly with the aim and the energy, but what leaves and what damage stays can change wholly with a shift of a few tenths of an Å, as a real surface's vibrations would bring. The surface is undamaged, where one under a plasma is soon disordered. The electrons stay in their ground state, so an ion's neutralisation energy and any heating of the electrons are left out. Along the part of its path that lies no more than 1 Å outside the slab, Lindhard and Scharff's formula puts the projectile's loss to them at 2.2 eV (9% of its energy), which is only a rough guide for so slow an atom. The usual cells' sizes and frictions were tested with the learned potential NEP89 and a ZBL repulsion, on 780 impacts of Ar at 25 to 75 eV on 13 surfaces, against cells of about 800 to 1,500 atoms, which for the amorphous ones were wider but no deeper. The projectile's fate was the same in 97%, and the energy that it kept differed by a mean 0.4% of the impact's. Where either cell lost an atom off its top, both lost as many in about 70%. The counts of broken bonds differed by 28% of their mean. This sort of impact hasn't been checked against measurements.", "depths": "Depths count down from the host's top, which is the highest atom of its own elements in the slab at rest, outside any loose molecule, and are negative above that. Bonds are judged by distance.", "first_atoms_near_the_line_of_flight_in_r²SCAN": [{"atom": "Si", "depth_Å": 1.21, "off_the_line_by_Å": 1.91, "bonded_to": "4 Si", "its_shortest_bond_Å": 2.35}, {"atom": "Si", "depth_Å": 2.45, "off_the_line_by_Å": 0.14, "bonded_to": "4 Si", "its_shortest_bond_Å": 2.37}, {"atom": "Si", "depth_Å": 3.84, "off_the_line_by_Å": 1.84, "bonded_to": "4 Si", "its_shortest_bond_Å": 2.37}, {"atom": "Si", "depth_Å": 6.65, "off_the_line_by_Å": 1.81, "bonded_to": "4 Si", "its_shortest_bond_Å": 2.34}], "outcome_in_r²SCAN": "The Br stays, and once relaxed lies 1.5 Å beneath the host's top, bonded to 2 Si (2.44 to 2.46 Å). Nothing leaves within 590 fs. Once relaxed, atoms of the slab that have moved by over 1 Å: 2 Si (the deepest began 6.6 Å beneath the host's top). The furthest move is 5.39 Å. Bonds between its remaining atoms that are broken: 4 Si–Si. New ones: 7 Si–Si (2.29 to 2.77 Å).", "the_trajectory_in_r²SCAN": {"fs": 590, "steps": 273, "the_projectile's_greatest_depth_Å": 4.34, "its_closest_approaches_Å": {"Cl": 2.61, "Si": 1.77}, "greatest_kinetic_energy_of_one_of_the_slab's_atoms_eV": {"Si": {"in_the_trajectory": 10.11, "from_a_head-on_collision_of_two_free_atoms": 19.24}, "Cl": {"in_the_trajectory": 0.26, "from_a_head-on_collision_of_two_free_atoms": 21.29}}, "where_the_energy_is_at_the_end_eV": {"the_motion_of_all_that_left": 0.0, "the_motion_of_all_that_stayed": 4.68, "potential_energy": 9.13, "taken_up_by_friction": 11.07, "lost_in_changes_of_electronic_state": 0.07, "lost_by_the_total's_error": 0.05}, "some_steps": {"columns": ["fs", "the projectile's depth, Å", "its kinetic energy, eV", "its nearest atom, Å", "the slab's kinetic energy, eV", "the potential energy, eV"], "rows": [[1.2, -4.8, 25.21, "Cl 3.86", 0.0, -0.21], [9.2, -4.17, 25.18, "Cl 3.42", 0.0, -0.19], [17.3, -3.54, 24.89, "Cl 3.05", 0.01, 0.09], [25.5, -2.91, 24.33, "Cl 2.77", 0.02, 0.64], [33.7, -2.28, 23.77, "Cl 2.63", 0.12, 1.1], [42.1, -1.65, 23.73, "Cl 2.65", 0.36, 0.9], [50.4, -1.02, 24.17, "Cl 2.84", 0.61, 0.23], [58.6, -0.39, 24.34, "Si 2.48", 0.77, -0.13], [79.6, 1.03, 10.49, "Si 1.77", 7.16, 7.34], [90.7, 1.48, 5.05, "Si 2.15", 14.2, 5.72], [176.3, 4.01, 2.15, "Si 2.00", 4.48, 17.57], [383.3, 3.11, 0.08, "Si 2.21", 6.69, 11.05], [551.3, 2.01, 0.34, "Si 2.36", 5.04, 9.1]]}}, "the_hardest_collision": {"about": "The step with the greatest force on the projectile, before anything had left. Its potential energy counts from the slab at rest and the projectile far away, and is a single point in each method on r²SCAN's structures. ", "fs": 79.6, "depth_Å": 1.03, "nearest_atom": "Si", "distance_Å": 1.77, "r²SCAN_force_eV_per_Å": 20.0, "the_projectile's_kinetic_energy_eV": 10.49, "potential_energy_eV": {"r²SCAN": 7.35, "r²SCAN+rVV10": 7.11, "PBEsol": 6.39, "RPBE": 8.16}, "the_methods'_spread": "1.77 eV, which is 7% of the impact's energy"}, "afterwards": {"about": "The slab was relaxed in r²SCAN to forces of 0.06 eV/Å, which can leave a few tenths of an eV of strain. The lasting energy is that of this slab over the untouched slab's and the free projectile's. The other methods' are single points on r²SCAN's structures. One k-point couples the damage to its periodic images, so each method's value includes +0.74 eV, by which a shifted 2×2 mesh changes r²SCAN's on the same structures.", "lasting_energy_eV (negative is downhill)": {"r²SCAN": 5.04, "r²SCAN+rVV10": 4.82, "PBEsol": 3.74, "RPBE": 5.2}, "methods_on_its_sign": "they agree", "starting_places_with_no_like_atom_within_1_Å": "2 Si", "net_moment_before_and_after_μB": [0.0, 1.0], "the_projectile's_place": "-0.24 -0.16 -1.52", "the_furthest_moves_of_over_1_Å": ["Si from -0.14 0.01 -2.45 to -2.24 -3.42 -6.04", "Si from -1.50 -4.06 -6.65 to -0.41 -4.90 -5.92"]}, "starting_structure": {"about": "36 atoms at and beneath the first contact, relaxed in r²SCAN. All places are in Cartesian Å, with x and y from the aim, and z from the host's top. The line of flight crosses x = y = 0 at z = 3.93.", "cell": [[10.872, 10.872, 0.0], [-10.872, 10.872, 0.0], [0.0, 0.0, 27.6]], "r²SCAN_gap_on_these_k-points_eV": 1.22, "atoms": ["Cl -0.15 2.74 1.94", "Cl -2.87 0.03 1.94", "Cl 2.59 0.01 1.93", "Cl -0.13 -2.71 1.93", "Si -0.64 3.23 0.00", "Si -3.36 0.52 0.00", "Si 4.79 -2.20 0.00", "Si 2.08 -4.92 0.00", "Si 3.08 -0.49 0.00", "Si 0.37 -3.21 0.00", "Si -2.35 4.94 0.00", "Si -5.07 2.23 0.00", "Si -1.56 1.44 -1.21", "Si 1.16 4.16 -1.21", "Si -4.28 -1.28 -1.21", "Si 3.87 -4.00 -1.21", "Si 1.29 -1.41 -1.21", "Si 4.01 1.30 -1.21", "Si -1.43 -4.13 -1.21", "Si -4.15 4.02 -1.21", "Si -0.14 0.01 -2.45", "Si 2.58 2.73 -2.45", "Si -2.86 -2.70 -2.45", "Si 2.58 -2.71 -2.69", "Si -2.85 2.73 -2.69", "Si 5.30 0.01 -2.69", "Si 1.22 1.37 -3.84", "Si -1.49 -1.35 -3.84", "Si 3.94 -1.35 -4.02", "Si 1.23 -4.07 -4.02", "Si -1.49 4.08 -4.02", "Si -4.21 1.37 -4.02", "Si 2.56 0.04 -5.29", "Si -0.16 -2.68 -5.29", "Si -0.10 2.70 -5.29", "Si -2.82 -0.02 -5.29"]}, "run_times": ["r²SCAN relaxation in VASP (192 atoms): 1,309 s on 32 vCPUs (AMD EPYC).", "single points of a free atom or molecule in VASP, in several spin states (r²SCAN) (1 atoms): 69 s on 16 vCPUs (AMD EPYC).", "a leg of a r²SCAN trajectory in VASP, 13 runs (193 atoms): 4,289 to 8,434 s each on 32 vCPUs (AMD EPYC, Intel Xeon).", "r²SCAN relaxation in VASP, after an impact, 2 runs (193 atoms): 7,362 to 10,429 s each on 32 vCPUs (AMD EPYC).", "single points in VASP (r²SCAN, r²SCAN+rVV10, PBEsol, RPBE), 3 runs (192 to 193 atoms): 635 to 2,844 s each on 32 vCPUs (AMD EPYC).", "single points of a free atom or molecule in VASP, in several spin states (r²SCAN, r²SCAN+rVV10, PBEsol, RPBE) (1 atoms): 70 s on 16 vCPUs (AMD EPYC).", "single point in VASP (r²SCAN), 2 runs (192 to 193 atoms): 911 to 1,682 s each on 32 vCPUs (AMD EPYC, Intel Xeon).", "r²SCAN single point in VASP, with Bader's charges by critic2 (192 atoms): 836 s on 32 vCPUs (Intel Xeon)."]}